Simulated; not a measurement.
{"formula": "GdCo12B6", "space_group": "R-3m", "property": "Mössbauer parameters", "of": {"nucleus": "155Gd"}, "method": {"name": "r²SCAN", "program": "dft", "known_error": "In our tests its isomer shifts missed 17 measured ones by 0.02 mm/s on average, of a range of 0.7."}, "notes": ["The parameters are for atoms at rest. Velocities are for the γ ray of 86.5 keV. The coupling is eQVzz, for the ground level's tabulated quadrupole moment Q of +1270 mb (Stone, IAEA, INDC(NDS)-0833, 2021).", "The isomer shift is against a source in SmPd₃, from the density at the nucleus by a straight line that is fitted to the measured shifts of 17 sites. Thirteen of those sites are in closely related silicides, and none is in an oxide. In our tests on three metals, Vzz was 0.4 to 1.6 times the measured one.", "Spin–orbit coupling is left out, which can move the gradients at and beside Gd. In our tests it moved some heavy elements' by next to nothing, and Bi's in Bi₂Se₃ by over half.", "The gradients are those of the magnetic state, whose order, uneven filling of the orbitals or slight distortion can give a site a gradient or an asymmetry that the structure's symmetry forbids.", "The remaining notes are on the crystal's structure and ground state.", "r²SCAN puts the magnetic metals Cr, Fe and Co too low in energy beside many of their compounds, so one that has been made can seem unstable, most of all where that element is among its competing phases.", "r²SCAN can give a metal moments that are too large, or that the real one lacks, and can choose the wrong order."], "structure": {"cell": {"a": 9.357, "c": 7.363}, "sites": [["Gd", "3a", 0, 0, 0], ["Co", "18g", 0.367, 0, 0.5], ["Co", "18h", 0.0908, 0.9092, 0.3676], ["B", "18h", 0.1488, 0.8512, 0.6208]], "relaxed_in": "r²SCAN", "starting_structure": "a calculated one from the Materials Project"}, "values": {"sites": {"Gd": {"isomer_shift_mm_per_s": 0.48, "quadrupole_coupling_mm_per_s": -1.3, "Vzz_1e21_V_per_m2": -2.96, "asymmetry": 0, "Vzz_axis": "along c"}}}, "ground_state": {"method": "r²SCAN", "program": "dft", "energy_above_hull_meV_per_atom": 13, "magnetic_order": "ferrimagnetic"}, "notes_on_the_results": {"notes": ["No hyperfine field is given, since in our tests at Eu and Gd its contact part was 3 to 8 times the whole measured field."]}, "run_times": {"this_property": ["r²SCAN single point with electric field gradients, 2 runs (19 atoms, spin-polarised): 47 s (540 k-points) and 98 s (11×11×11 k-mesh) on 16 vCPUs (AMD EPYC)."]}}